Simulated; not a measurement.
{"formula": "CaMnGe2O7", "space_group": "C2", "property": "Bader charges", "method": {"name": "r²SCAN+U (U = 1.7 eV on Mn), with Bader's analysis of the density", "program": "our DFT code", "known_error": "In our tests on over 100 crystals, our DFT code's and VASP's mean charges of an element differed by 0.01 e in the median, and by about 0.3 e at most, in perchlorates, where our DFT code's match a calculation with all the electrons."}, "notes": ["Sites are numbered by element in the order of the structure's list, and are given only where an element's atoms differ by 0.05 e or more.", "A Bader charge is not an oxidation state: in a salt it's usually smaller, and in an alloy it also counts how the atoms share the space.", "Our own script averages the atoms' charges, and gives any maximum of the density on a bond between two like atoms of a non-metal or metalloid to those atoms.", "The remaining notes are on the crystal's structure and ground state.", "In our tests on oxides, the gap in r²SCAN with a U missed measured ones by 0.5 eV on average, and was about as often too wide as too narrow.", "r²SCAN+U can choose the wrong magnetic order, or give one to a crystal that really has none."], "caution": "The crystal's structure or ground state is in some doubt; see the notes after the results.", "values": {"mean_charges_e": {"Ca": 1.62, "Mn": 2.1, "Ge": 2.49, "O": -1.24}, "charges_of_unlike_sites_e": {"O1": -1.33, "O2": -1.23, "O3": -1.24, "O4": -1.22}, "mean_basin_volumes_Å3": {"Ca": 11.5, "Mn": 6.9, "Ge": 7.7, "O": 13.7}}, "structure": {"cell": {"a": 6.794, "b": 8.246, "c": 4.703, "beta": 99.88}, "sites": [["Ca", "2a", 0, 0, 0], ["Mn", "2a", 0, 0.599, 0], ["Ge", "4c", 0.2238, 0.2663, 0.4265], ["O", "2b", 0, 0.1752, 0.5], ["O", "4c", 0.1113, 0.7757, 0.2464], ["O", "4c", 0.1796, 0.4443, 0.2268], ["O", "4c", 0.2081, 0.6077, 0.786]], "relaxed_in": "r²SCAN+U (U = 1.7 eV on Mn)", "starting_structure": "a calculated one from the Alexandria database"}, "ground_state": {"method": "r²SCAN+U", "program": "our DFT code", "energy_above_hull_meV_per_atom": 84, "magnetic_order": "ferromagnetic", "kind_of_order_is_decided_in_this_method": false}, "notes_on_the_results": {"notes": ["The remaining notes are on the crystal's structure and ground state.", "The magnetic order is undecided, since the lowest states are too close to rank with confidence."]}, "run_times": {"this_property": ["Our DFT code, r²SCAN+U single point with Bader charges (11 atoms, 384 k-points, spin-polarised): 47 s on 16 vCPUs (AMD EPYC)."]}}